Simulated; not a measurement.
{"material": "amorphous Nb₀.₆Si₀.₄O₂.₃ on GaN", "family": "amorphous insulators on GaN and silicon carbide", "design": {"channel": "GaN", "host": "Nb", "guest": "Si", "share": 0.4, "nitrogen": 0}, "what": "band alignment of amorphous Nb₀.₆Si₀.₄O₂.₃ on GaN(0001)", "method": "The line-up is the mean of 10 stacks in r²SCAN, and the insulator's edges are the median of 6 vibrating cells in dielectric-dependent PBE0. All were quenched with the learned potential PET-MAD. The channel's edges are HSE06's, with spin–orbit coupling. The code is our DFT code, but for the channel's lattice and spin–orbit shift and the permittivity, which are VASP's. The interfaces are abrupt, with no interlayer. A stack has a gap if r²SCAN gives it over 0.3 eV at its one k-point. The others are averaged in, and the barriers are unsound if they are the majority. VASP is version 6.6.1, in our patched build r9 for the channel, and our patched build r10 for the permittivity. Stacks and cells of the glass are tested by their structures, with limits of our own, and those that fail are left out of the means. A stack fails if no chain of bonds leads through its insulator, if it holds a molecule of N₂, or if it partly crystallised. A cell of the glass fails for either of the last two reasons, and also counts as partly crystallised if neighbouring cations' bond-order vectors q₆ overlap by over 0.5 on average. One with a bond between two anions is also run in r²SCAN on 2×2×2 k-points, and fails unless it has a gap of at least 0.5 eV there. Any that fail several tests are counted under only one. The method's own check against measurements was made without these tests. In 1 of the 6 cells of the glass that count, the relaxation stopped with a force of over 0.1 eV/Å left. The largest is 0.11 eV/Å. In 5 of the 6 cells of the glass that count, the conduction edge passes over a different number of empty levels in the snapshot than at rest, so its shift with the vibrations is partly a change of level. PET-MAD gives forces in two ways, as the gradient of its energy and by a quicker direct prediction, which needn't agree with it. The glass alone was quenched with the gradient. The stacks, and the glasses in the method's own check against measurements, were quenched with the direct forces. On average, the middles of the stacks' films are 91% as dense as the glass. The optical permittivity is from r²SCAN in VASP.", "check_against_measurements": {"summary": "Barriers for holes were compared with 18 photoemission values from three groups, mostly of simple oxides on GaN. A change of insulator within one group's values was 0.63 eV off, against 1.03 eV for predicting no change, but among the metal oxides alone it was hardly better than predicting no change. Barriers for electrons failed the same check (1.6 eV off, no better than no change), and oxynitrides, the interface's own dipole and the other properties are unchecked.", "properties": {"barrier for holes": {"bar": "missed, with an error in a change of 0.63 eV, where 0.5 was allowed and predicting no change gives 1.03", "least_change_taken_as_resolved": "0.65 eV"}}, "failed": {"barrier for electrons": "an error in a change of 1.63 eV, against a bar of 0.50 and 1.60 for predicting no change"}}, "known_limit": "Against 12 measured cases on GaN and SiC, ten of this method's conduction edges were within about 0.8 eV, as often high as low. MgO's was about 3 eV too low, and that of an oxide of Al and Ti 1.5 eV too high. So a change in the barrier for electrons between insulators was no better than predicting none.", "caveats": ["By our own rule, a cell is partly crystallised if its cations' strongest Bragg peak is over half a perfect crystal's. Glassy ones have 0.15 to 0.4 of it, and some lie between.", "The hybrid's gaps of these glasses can miss those of real films by about 2 eV either way. Silica's is 9.9 eV against a measured 8.9 (Afanas'ev and Stesmans, 2000), and MgO's barriers on GaN are 2.3 eV for holes and 0.1 for electrons, against a measured 1.2 and 2.8 (Supardan and colleagues, 2019)."], "percent_of_stacks_with_a_gap": 100.0, "channel_gap_ev": 3.154, "values": {"electron_barrier_ev": 0.966, "hole_barrier_ev": 1.701, "insulator_gap_ev": 5.822, "density_g_cm3": 3.179, "optical_permittivity": 3.194}, "standard_errors_of_sampling": {"electron_barrier_ev": 0.147, "hole_barrier_ev": 0.16, "insulator_gap_ev": 0.086, "density_g_cm3": 0.054, "optical_permittivity": 0.074}, "tests_of_the_structures": {"stacks": {"calculated": 10, "passed": 10}, "cells_of_the_glass": {"calculated": 6, "passed": 6}}, "definitions": "The barrier for holes is the channel's valence edge less the insulator's, and that for electrons is the insulator's conduction edge less the channel's. By our own rule, the glass's valence edge passes over one filled level for every 20 anions, which in oxides usually puts it 0.2 to 0.7 eV under the highest, and with nitrogen can put it further. Its conduction edge passes over up to as many empty levels that are spread over fewer than ten atoms.", "run_times": ["r²SCAN and HSE06 on the channel's crystal in our DFT code (4 atoms): 11 s on 16 vCPUs (Intel Xeon).", "melt and quench of the insulator on the channel with PET-MAD, 10 runs (286 atoms): 634 to 1,940 s each on 16 vCPUs (AMD EPYC, Intel Xeon).", "r²SCAN relaxation of the stack in our DFT code, 10 runs (376 atoms): 416 to 824 s each on 16 vCPUs (AMD EPYC, Intel Xeon).", "melt, quench and vibrations of the glass with PET-MAD, on its energy's gradient, 6 runs (99 atoms): 3,130 to 3,443 s each on 4 vCPUs (AMD EPYC).", "r²SCAN relaxation of the glass in our DFT code, 6 runs (99 atoms): 164 to 548 s each on 16 vCPUs (AMD EPYC, Intel Xeon).", "levels of the glass in our DFT code, once with HSE06 and twice with dielectric-dependent PBE0, 6 runs (99 atoms): 202 to 544 s each on 16 vCPUs (AMD EPYC, Intel Xeon)."]}